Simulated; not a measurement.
{"formula": "HoP5", "space_group": "P2_1/m", "property": "refractive index and optical absorption", "method": {"name": "r²SCAN by independent particles, moved to HSE06's gap, without excitons, local fields, phonons or spin–orbit coupling", "program": "our DFT code"}, "notes": ["The 4f electrons of Ho are held in the core, so every transition from or to them is missing, and the real crystal can absorb light below these onsets.", "The onsets share the error of HSE06's gap. In our tests on six semiconductors with 4f electrons in the core, HSE06's gap was narrower than the measured one, mostly an edge of absorption, by 0.35 eV on average and by up to 0.6.", "Coordinates of k are in the reciprocal axes of the conventional cell.", "The remaining notes are on the crystal's structure and ground state.", "Ho is calculated as trivalent, with its 4f electrons held in the core, so their moment and levels are left out. Its PAW file is pslibrary's, regenerated with an added f projector that was set by agreement with VASP."], "caution": "Some of these results are doubtful; see the notes after them.", "structure": {"cell": {"a": 4.945, "b": 9.382, "c": 5.342, "beta": 102.37}, "sites": [["Ho", "2e", 0.0028, 0.25, 0.3474], ["P", "2e", 0.278, 0.25, 0.893], ["P", "4f", 0.2866, 0.5289, 0.4037], ["P", "4f", 0.3842, 0.5924, 0.0445]], "relaxed_in": "r²SCAN", "starting_structure": "a calculated one from the Materials Project"}, "values": {"refractive_index_at_long_wavelengths": 3.32, "electronic_permittivity": 11.0, "refractive_index_at_589_nm": 3.74, "refractive_index_at_589_nm_by_polarisation": {"along c": 3.49, "along b": 3.79, "perpendicular to the bc plane": 3.93}, "birefringence_at_long_wavelengths": 0.145, "birefringence_at_589_nm": 0.44, "abbe_number": null, "onset_of_direct_absorption_at_1_per_μm_eV": 1.36, "onset_above_band_gap_eV": 0.69, "onset_of_direct_absorption_at_10_per_μm_eV": 2.31, "direct_absorption_at_589_nm_per_μm": 7.7, "efficiency_of_an_ideal_solar_cell_0.5_μm_thick_by_direct_absorption_percent": 11.3}, "ground_state": {"method": "r²SCAN", "program": "our DFT code", "energy_above_hull_meV_per_atom": 0, "magnetic_order_without_4f_moments": "none"}, "notes_on_the_results": {"notes": ["Every transition is moved up by 0.38 eV, which makes the least direct gap 1.35 eV, as in HSE06. The band gap in HSE06 is 0.67 eV, and without phonons nothing is absorbed between the two.", "The transition across r²SCAN's least direct gap, at a point near k = (0, 0.12, 0.5), is weak: its Kane energy 2|p|²/m is 0.46 eV, as a mean over polarisations. The first transition at that point whose mean Kane energy is 1 eV or more lies 1.18 eV higher.", "Some polarisation reaches 1 per μm at 1.35 eV, and at 1.70 eV all of them do, a spread of 0.35 eV. The first polarisation lies at 21° from c and the last at 35° from a, 89° apart.", "Up to 8 eV, the mean ε₂, smoothed, has a peak of 15 at 5.1 eV.", "Light of 589 nm lies above the direct gap, so the index there is the real part of a complex one, which we haven't tested and which can change fast with the wavelength. The mean index rises by 0.2491 from 656 to 486 nm, for an Abbe number of 11.0, which doesn't count, since the crystal absorbs at or near those wavelengths.", "Sunlight (AM1.5G) offers 61.1 mA/cm² above the band gap of 0.67 eV, of which a film 500 nm thick on a mirror, with no reflection at its front, absorbs 32.2 by direct transitions. With only the radiative loss of a perfect absorber with that gap, a film's efficiency would be 11.3%. With so indirect a gap a real film also absorbs with a phonon's help, as silicon does, and could be far more efficient.", "The remaining notes are on the crystal's structure and ground state.", "In r²SCAN, a gap as narrow as this crystal's is often half the real one, or less."], "on_the_method": {"known_error": "We have no test with 4f electrons held in the core, and in our tests on 54 other crystals with direct gaps over 1.2 eV, it missed the refractive index measured below the gap by 3% on average."}}, "run_times": {"this_property": ["Our DFT code, HSE06 single point with band energies (12 atoms, 72 k-points, bands at 5 k-points): 3.5 min on 16 vCPUs (AMD EPYC).", "Our DFT code, r²SCAN single point with independent-particle optics, 2 runs (12 atoms, 144 k-points): 20 s (1 k-point for the optics, 28 empty bands) and 7.2 min (57 empty bands) on 4 vCPUs (AMD EPYC).", "Together these used 86 vCPU-minutes."]}}